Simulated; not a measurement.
{"fragment": "NH2", "formula": "H2N", "covered_by": "F*, 8 in the cell, or 7.1 a nm²", "face": "Mo(110)", "about": "Part of a network of reactions for the thermal atomic layer deposition of Mo on itself. The slab was cut from the crystal at rev-vdW-DF2's lattice (a = 3.149 Å), and is 6.7 Å thick, with its lowest 50% of atoms held. In rev-vdW-DF2's tests of this slab with Cl, CO and an adatom, a finer k-mesh than the energies' moved an energy of adsorption by up to 0.03 eV (1.5%), a wider cell (where the site was the same) by 0.02 eV (0.8%), and more held layers by 0.02 eV (0.9%), where the percentages are of those energies' mean size. ", "method": "Plane-wave PAW DFT in our DFT code. rev-vdW-DF2 made the structures and vibrations, from starts that learned potentials proposed, and r²SCAN+rVV10, optB88-vdW and RPBE are single points on those structures. optB88-vdW is close kin to rev-vdW-DF2, so their agreement shows little. RPBE has no dispersion, so it binds large fragments too weakly, to the slab and to each other. A star marks what is adsorbed. Energies are electronic, with no zero-point energy unless they say so. PET-MAD ran with D3 dispersion. The slab is Mo64, with its lowest 32 atoms held, in a cell of 1.12 nm² by 22.5 Å, with a dipole correction. Its k-mesh is 2×2 shifted for structures and 3×3 for energies, which are extrapolated from a Gaussian smearing of 0.2 eV. Each energy had a search for lower electronic states. rev-vdW-DF2's also tested for a magnet, and the other methods have spin only where it found one. In a bond or a structure the slab's atoms are marked (s) and the layer's (l), and z is from the slab's highest atom under the layer alone. Atoms count as bonded within 1.22 times the sum of their covalent radii plus 0.1 Å, and hollows of different stacking aren't told apart. Wavenumbers are with the slab held still, so by the reduced mass the stretch of a bond to one of its atoms is too low, by up to about half where that atom is much the lighter. The layer is held still too, so the stretch of a heavy atom's bond to one of its light atoms can be several times too low. The layer's copies are spectators, and whatever the equation names is added to them. Every structure has that same count, which stay whole on the slab but are arranged anew, and its energy is taken against the layer alone, as its own search arranged it, which needn't be the lowest way. What is added can squeeze the spectators into the rest of a small cell, which can cost more than on a wide face at this coverage. Only a metal atom that is added, bare or in a complex, may bond to spectators, and not if one of its ligands is their like. Any other bond to one counts as another species, and so as another step. Whether such a layer would form, or last at a process's temperature, isn't tested here.", "the_layer_alone_in_rev-vdW-DF2": {"copies_by_their_bonds": {"F to 2 Mo": 8}}, "known_errors": ["Against 9 binding energies of H, O and small molecules on Ru, Rh and Ir, derived from measurements, the mean absolute error was 0.33 eV (29% of the mean size) in rev-vdW-DF2, 0.49 (43%) in r²SCAN+rVV10, 0.33 (29%) in optB88-vdW and 0.29 (25%) in RPBE. In rev-vdW-DF2, all of them were too strong. RPBE's error is mostly that of NH₃ and two alkanes, which it binds too weakly or not at all. In rev-vdW-DF2, 7 differences between them of over 0.2 eV (0.61 on average) were 25% off, and 100% had the right sign. So rev-vdW-DF2 missed our pass mark (0.2 eV and 25%, with differences under 50% off and 85% right in sign). Trends between faces are barely tested. No measured case had a halogen, a precursor or a large ligand, or was on Mo or a compound.", "That check is of clean faces. Among spectators only two values were checked, water's binding among O on Ru and CO's barrier to burning among O on Rh (with 0.44 of a layer, against the measured 0.5), and the mean absolute error was 0.18 eV (20% of the mean size) in rev-vdW-DF2, 0.33 (37%) in r²SCAN+rVV10, 0.18 (21%) in optB88-vdW and 0.27 (30%) in RPBE. These are too few for a pass.", "A lower arrangement may exist. A fragment that is no step's reactant has seldom had such a start.", "Of 161 random states and tops on covered faces, a search twice as long from another seed found one lower by over 0.1 eV for 29 (18%), by 1.12 eV at most, and only a higher one for 25. It found one for 1 of the 2 that had none.", "In 14 random cases with no spin in the narrower cells, VASP's r²SCAN+rVV10 gave the saddles' heights over their two ends within 0.008 eV of this program's on average (1.0% of their mean size), and 0.04 eV at worst."], "search": "The learned potential PET-MAD relaxed 56 starts, and then 32 changes to the lowest. Another learned potential relaxed the lowest again. DFT relaxed 5 of the proposed structures.", "reaction": "NH3(g) → NH2* + 0.5 H2(g)", "its_energy_eV": {"covered": {"rev-vdW-DF2": -1.0, "r²SCAN+rVV10": -1.15, "optB88-vdW": -1.01, "RPBE": -0.37, "range": "0.78 eV, 88% of their mean size (0.15 eV without RPBE)", "signs": "agree"}, "clean": {"rev-vdW-DF2": -1.24, "r²SCAN+rVV10": -1.3, "optB88-vdW": -1.27, "RPBE": -0.73}}, "rise_from_the_clean_face_eV": {"rev-vdW-DF2": 0.24, "r²SCAN+rVV10": 0.15, "optB88-vdW": 0.25, "RPBE": 0.36, "range": "0.21 eV, 84% of their mean size (0.10 eV without RPBE)", "signs": "agree"}, "in_rev-vdW-DF2": {"bonded": "N to 2 Mo", "bonded_on_the_clean_face": "N to 2 Mo", "bonds_to_the_slab_Å": {"N1–Mo(s)": [2.12, 2.13]}, "own_bonds_Å": {"N1–H2": 1.02, "N1–H3": 1.02}, "bader_charge_e": -0.37, "bader_charges_e": {"N1": -1.16, "H2": 0.41, "H3": 0.39}, "work_function_eV": {"the_layer_alone": 5.54, "with_it": 5.16}, "wavenumbers_cm-1": "261 388 520 686 731 778 1508 3332 3414", "to_the_nearest_spectators_Å": ["H2–F(l) 1.94", "N1–F(l) 2.57", "N1–F(l) 2.83"], "structure_Å": "N1 0.00 0.00 1.82; H2 -0.24 0.87 2.30; H3 0.16 -0.73 2.52; Mo(s) -1.25 -0.37 0.14; Mo(s) 1.35 -0.21 0.19; F(l) -0.79 2.58 1.57; F(l) 1.86 -1.76 1.63; F(l) -2.81 -0.29 1.63"}, "run_times": ["a search for a fragment's layers with the learned potential PET-MAD (90 atoms): 5,253 s on 16 vCPUs (AMD EPYC).", "anneals by molecular dynamics, and relaxations with a learned potential, and not DFT (72 atoms): 98 s on one shared H100.", "relaxations with a learned potential, and not DFT, 2 runs (72 to 75 atoms): 1 to 2 s each on one shared H100.", "rev-vdW-DF2 relaxation of a slab in our DFT code, 10 runs (72 to 75 atoms): 40 to 193 s each on 16 vCPUs (AMD EPYC, Intel Xeon).", "rev-vdW-DF2 single point on a slab in our DFT code, with a search for lower electronic states, 3 runs (72 to 75 atoms): 21 to 452 s each on 16 vCPUs (AMD EPYC).", "a search for a fragment's poses with the learned potential PET-MAD (67 atoms): 61 s on 16 vCPUs (AMD EPYC).", "a search for a fragment's poses among spectators with the learned potential PET-MAD (75 atoms): 160 s on 16 vCPUs (AMD EPYC).", "r²SCAN+rVV10 single point on a slab in our DFT code, with a search for lower electronic states, 2 runs (72 to 75 atoms): 111 to 231 s each on 16 vCPUs (AMD EPYC).", "optB88-vdW single point on a slab in our DFT code, with a search for lower electronic states, 2 runs (72 to 75 atoms): 48 to 117 s each on 16 vCPUs (AMD EPYC, Intel Xeon).", "RPBE single point on a slab in our DFT code, with a search for lower electronic states, 2 runs (72 to 75 atoms): 32 to 43 s each on 16 vCPUs (AMD EPYC).", "rev-vdW-DF2 force constants of an adsorbate by finite differences in our DFT code (75 atoms): 261 s on 16 vCPUs (AMD EPYC)."]}